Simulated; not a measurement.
{"formula": "Ta4CoP", "space_group": "P4/mcc", "property": "surface energy and work function", "of": {"face": "(1 0 0)", "terminations": ["P, with Ta at 1.03 Å beneath it as cut", "Ta, with Ta at 1.07 Å and Co at 2.03 Å beneath it as cut"]}, "method": {"name": "r²SCAN on a slab", "program": "dft", "known_error": "In our r²SCAN tests, work functions were 0.2 eV too low on average and up to 0.7 (37 faces of 16 crystals), and five elements' mean surface energies within 21% of measurement; compounds' are untested."}, "notes": ["The surface stress is rough: in our test on one face of a metal, it went from 0.8 to 1.9 N/m with the mesh and the thickness.", "The cut breaks 33.0 Ta–Ta (2.81 to 3.30 Å) and 26.4 Ta–P (2.65 Å) bonds per nm², for the two new faces together.", "The slab's two sides differ, so its energy and stress are their means, and any pair of numbers is in the order of the terminations.", "The slab is bare and stoichiometric. A learned potential (PET-OMat) chose its cut and starting positions, from which r²SCAN relaxed it, with its middle held. A reconstruction may have been missed, and no other thickness was tried.", "The values leave out spin–orbit coupling.", "The remaining notes are on the crystal's structure and ground state.", "A real form can lie above another if it is made at high pressure or temperature. DFT can also misrank two forms, as r²SCAN puts rutile above anatase, and hcp Co above bcc.", "r²SCAN puts the magnetic metals Cr, Fe and Co too low in energy beside many of their compounds, so one that has been made can seem unstable, most of all where that element is among its competing phases."], "values": {"mean_surface_energy_J_per_m2": 2.72, "work_function_eV": [4.47, 4.03], "mean_tensile_surface_stress_averaged_over_directions_N_per_m": 2.4, "outer_atoms_move_out_from_slab_middle_A": [{"P": -0.1}, {"Ta": -0.14}]}, "structure": {"cell": {"a": 6.109, "c": 4.967}, "sites": [["Ta", "8m", 0.1566, 0.3319, 0], ["Co", "2a", 0, 0, 0.25], ["P", "2c", 0.5, 0.5, 0.25]], "relaxed_in": "r²SCAN", "starting_structure": "a calculated one from the Materials Project", "slab": {"atoms": 24, "thickness_A": 12.2, "surface_cell": {"a": 4.97, "b": 6.11, "gamma": 90.0}}}, "ground_state": {"method": "r²SCAN", "program": "dft", "energy_above_hull_meV_per_atom": 109, "magnetic_order": "none"}, "notes_on_the_results": {"notes": ["Another cut of this face gives 2.52 J/m².", "The remaining notes are on the crystal's structure and ground state.", "The crystal lies 109 meV per atom above another structure of this formula, one built by analogy with a form of Ta₄CoNi, in space group I422."]}, "run_times": {"this_property": ["The learned potential PET-OMat, first guess at the structure, which DFT may not use (12 atoms): 12 s on 4 vCPUs (AMD EPYC).", "The learned potential PET-OMat, screening and relaxations of candidate slabs, 3 runs (at most 112 atoms): from 27 s (1 face) to 92 s (13 faces) on 16 vCPUs, summing to 2.5 min.", "r²SCAN relaxation in a fixed cell, 6 runs (cell with vacuum): from 49 s (36 atoms, 36 k-points, 5 steps) to 4.3 min (72 atoms, 24 k-points, 6 steps) on 16 vCPUs (Intel Xeon), summing to 11 min.", "r²SCAN single point, 10 runs: from 12 s (12 atoms, 1,134 k-points) to 3.3 min (72 atoms, 49 k-points, cell with vacuum) on 16 vCPUs, summing to 11 min.", "r²SCAN single point, 2 runs: 23 s (12 atoms, 1,089 k-points) and 48 s (24 atoms, 99 k-points, cell with vacuum) on 16 vCPUs.", "r²SCAN relaxation in a fixed cell (24 atoms, 48 k-points, cell with vacuum, 6 steps): 1.8 min on 4 vCPUs (AMD EPYC).", "Together these used 6.9 vCPU-hours.", "These runs were for 7 cuts of its faces together."]}}